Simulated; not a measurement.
{"formula": "C5H8N4O4", "space_group": "Cc", "property": "band gap under pressure", "method": {"name": "r²SCAN+rVV10, from cells of slightly less and more volume with the shape and atoms relaxed, at 0 K", "program": "dft", "known_error": "In our tests of r²SCAN on nine mostly stiff crystals without moments, the gap's dE/d ln V was on average 1.0 eV from the measured one and its dE/dP 7 meV per GPa, though a soft crystal's error per GPa can be many times that."}, "notes": ["Its molecules, chains or layers are only weakly bound to one another, so the modulus, and any slope per GPa, is rough.", "The remaining notes are on the crystal's structure and ground state.", "In a crystal of molecules, the gap in r²SCAN+rVV10 was typically 35 to 45% narrower than by G₀W₀ in our tests."], "structure": {"cell": {"a": 15.895, "b": 4.926, "c": 10.154, "beta": 109.42}, "sites": [["C", "4a", 0, 0.0168, 0], ["C", "4a", 0.1178, 0.3741, 0.8706], ["C", "4a", 0.2425, 0.4552, 0.0829], ["C", "4a", 0.2447, 0.0695, 0.9168], ["C", "4a", 0.2864, 0.2024, 0.0562], ["H", "4a", 0.126, 0.3197, 0.5138], ["H", "4a", 0.1319, 0.0791, 0.7387], ["H", "4a", 0.2841, 0.0544, 0.1362], ["H", "4a", 0.357, 0.2422, 0.0739], ["H", "4a", 0.3882, 0.4275, 0.8295], ["H", "4a", 0.3988, 0.2126, 0.4855], ["H", "4a", 0.4799, 0.2182, 0.8559], ["H", "4a", 0.4997, 0.1529, 0.6194], ["O", "4a", 0.0441, 0.4436, 0.7919], ["O", "4a", 0.0812, 0.0415, 0.5615], ["O", "4a", 0.2774, 0.3941, 0.6816], ["O", "4a", 0.2808, 0.116, 0.3757], ["N", "4a", 0.1591, 0.4894, 0.4925], ["N", "4a", 0.162, 0.1591, 0.838], ["N", "4a", 0.4494, 0.3667, 0.8925], ["N", "4a", 0.4615, 0.2737, 0.5422]], "relaxed_in": "r²SCAN+rVV10", "starting_structure": "a measured one from the Crystallography Open Database"}, "values": {"gap_slope_with_pressure_meV_per_GPa": -112, "gap_slope_with_log_volume_eV": 2.2, "least_direct_gap_slope_with_log_volume_eV": 2.2, "hydrostatic_bulk_modulus_GPa": 19.6}, "ground_state": {"method": "r²SCAN+rVV10", "program": "dft", "energy_above_hull_meV_per_atom": 61, "band_gap_eV": 3.81, "magnetic_order": "none"}, "notes_on_the_results": {"notes": ["With 2% less and more volume (steps of 0.02 in ln V), and the shape and atoms relaxed, the pressure changes by +0.42 and −0.36 GPa, which is a bulk modulus of 19.6 GPa. Each 1% of volume changes a by 0.11%, b by 0.46% and c by 0.52%, and the angles too.", "The r²SCAN+rVV10 gap changes by −44 meV when squeezed and by +44 meV when stretched, so dE/d ln V is 2.20 eV and dE/dP is −112.4 meV per GPa.", "The gap stays direct, so the least direct gap has nearly the same slope.", "The remaining notes are on the crystal's structure and ground state.", "Its volume ends 7% smaller than in the measured structure from which it began. The calculation leaves out thermal and zero-point expansion."]}, "run_times": {"this_property": ["r²SCAN+rVV10 relaxation in a fixed cell, 7 runs (42 atoms, 108 k-points): from 29 s (1 step) to 81 s (7 steps) on 16 vCPUs (Intel Xeon), summing to 6.9 min.", "r²SCAN+rVV10 single point with band energies, 3 runs (42 atoms, 30 k-points, bands at 42 k-points): 14 to 22 s each on 16 vCPUs (Intel Xeon), summing to 57 s.", "Together these used 2.1 vCPU-hours."]}}